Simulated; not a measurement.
{"formula": "La5Al5Sn", "space_group": "P-6m2", "property": "Mössbauer parameters", "of": {"nucleus": "119Sn"}, "method": {"name": "r²SCAN", "program": "dft", "known_error": "In our tests its isomer shifts missed 27 measured ones by 0.12 mm/s on average, and its splittings were typically a quarter off, and too large for tin(II)."}, "notes": ["The parameters are for atoms at rest. Velocities are for the γ ray of 23.87 keV. The splitting has the sign of eQVzz, for the excited level's tabulated quadrupole moment Q of −132 mb (Stone, IAEA, INDC(NDS)-0833, 2021).", "The isomer shift is against CaSnO₃ or SnO₂, from the density at the nucleus by a straight line that is fitted to the measured shifts of 27 sites. How well it ranks similar crystals hasn't been tested.", "Spin–orbit coupling is left out, which can move the gradients at and beside Sn. In our tests it moved some heavy elements' by next to nothing, and Bi's in Bi₂Se₃ by over half."], "values": {"sites": {"Sn": {"isomer_shift_mm_per_s": 1.94, "quadrupole_splitting_mm_per_s": -0.26, "Vzz_1e21_V_per_m2": 3.11, "asymmetry": 0, "Vzz_axis": "along c (towards a neighbouring La)"}}}, "structure": {"cell": {"a": 5.659, "c": 10.504}, "sites": [["La", "1a", 0, 0, 0], ["La", "2h", "1/3", "2/3", 0.3218], ["La", "2i", "2/3", "1/3", 0.2075], ["Al", "2g", 0, 0, 0.2956], ["Al", "3k", 0.8276, 0.1724, 0.5], ["Sn", "1c", "1/3", "2/3", 0]], "relaxed_in": "r²SCAN", "starting_structure": "a calculated one from the Alexandria database"}, "ground_state": {"method": "r²SCAN", "program": "dft", "energy_above_hull_meV_per_atom": 11, "magnetic_order": "none"}, "notes_on_the_results": {"notes": ["By Löwdin's projections, Sn's valence shell holds 1.40 s and 3.03 p electrons, of which the p orbital along the axis of Vzz holds 0.95 electrons, and the two across it 1.04 each on average. These counts move charge from anions to cations, so they compare only between sites with like neighbours, and to about 0.03 electron. In our tests an imbalance of under 0.2 electron followed the gradient poorly. In a few test crystals an s electron was worth about +3.6 mm/s of shift, and a p electron −0.4."]}, "run_times": {"this_property": ["r²SCAN single point with electric field gradients, 2 runs (11 atoms): 24 s (405 k-points) and 42 s (726 k-points) on 4 vCPUs (AMD EPYC).", "r²SCAN single point (11 atoms, 405 k-points): 37 s on 4 vCPUs (AMD EPYC).", "Together these used 6.9 vCPU-minutes."]}}